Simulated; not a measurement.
{"formula": "RbMnUS3", "space_group": "Cmcm", "property": "orbital make-up of the electronic states", "method": {"name": "r²SCAN+rVV10, with Löwdin's projections of the states", "program": "our DFT code", "known_error": "In our tests on 61 crystals, our DFT code and VASP agreed within 0.05 eV on a centre and 1 point on a share nine times in ten, but another choice of orbitals often changes a share by 10 to 60% of itself, and typically moves a centre by 0.1 eV, or by 0.3 for an early metal's d and 0.7 for a metal's p."}, "notes": ["Our DFT code projects the states on free atoms' orbitals, made orthogonal by Löwdin's method, and our own script averages over energy, so counts and shares are approximate.", "A shell's centre is the mean energy of the middle 80% of its filled states, over all its element's atoms, and its marks are the means around their 10% and 90% points. Its count includes its share of the bonds, so a formally empty shell has one too.", "Energies are from the Fermi level, and states are counted down to −12 eV, or −17 for Rb 4p, U 6d and S 3p. A shell may have gaps between its marks, so its centre is a mean and needn't be a level. Weight in a distant band can pull a mark far out, and the centre too.", "In reality the 5f states of U are much changed by spin–orbit coupling and by correlation, which are left out, so their figures are only a rough guide.", "Densities of states are of both spins, and are converged to about 5%, except beside narrow peaks and in dips. Those at the Fermi level are averaged over about 0.1 eV, so beside a steep edge they take in its tail.", "The empty d shell of Rb isn't projected on, though those of Ca, Sr and Ba are. So the other atoms' figures take in part of that weight, and can read up to about a fifth higher than they would beside one of those three.", "The rest of the states lies in shells that aren't named, such as most elements' outer s, or in no orbital, as between the atoms. Most metals' empty p shells aren't projected on, so their neighbours' counts and shares take in part of that weight.", "The d shell of U is wide enough to take in part of the neighbours' states, so its weight in the filled states and at the Fermi level can be too high.", "These states are calculated without spin–orbit coupling, which would split Rb 4p.", "The remaining notes are on the crystal's structure and ground state.", "A partly filled 5f shell has several states in r²SCAN, and a calculation can end in one that is up to 0.1 eV per atom above the lowest, with another gap and another ranking of the magnetic orders.", "The ground state's moments on uranium are the spins alone, without the orbital moments that spin–orbit coupling brings. The real moments on uranium, and their order, may be quite different, or they may vanish.", "r²SCAN puts the filled 5f levels of uranium too high and the empty ones too low, which can close a gap, and then makes its magnetic order unreliable.", "Without a U, r²SCAN+rVV10 can turn an insulating sulfide or selenide with moments into a metal, as r²SCAN did GaV₄S₈ in our tests, though most such metals had no gap in HSE06 either.", "r²SCAN+rVV10 can give a metal moments that are too large, or that the real one lacks, and can choose the wrong order."], "caution": "The crystal's structure or ground state is in some doubt; see the notes after the results.", "values": {"filled_shells": {"Rb 4p": {"electrons_per_atom": 6.0, "centre_eV": -12.03, "lower_mark_eV": -12.3, "upper_mark_eV": -11.9}, "Mn 3d": {"electrons_per_atom": 5.4, "centre_eV": -3.41, "lower_mark_eV": -5.1, "upper_mark_eV": -1.5}, "U 6d": {"electrons_per_atom": 2.4, "centre_eV": null, "lower_mark_eV": null, "upper_mark_eV": -1.6}, "U 5f": {"electrons_per_atom": 3.0, "centre_eV": -0.88, "lower_mark_eV": -3.3, "upper_mark_eV": -0.3}, "S 3p": {"electrons_per_atom": 4.7, "centre_eV": -3.95, "lower_mark_eV": -5.4, "upper_mark_eV": -2.3}}, "states_at_the_fermi_level_per_eV_per_atom": 0.21, "mean_states_per_eV_per_atom_in_ranges_from_the_fermi_level": {"−1.5 to 0 eV": 0.35, "−0.3 to 0 eV": 0.22, "0 to 0.3 eV": 0.24, "0 to 1.5 eV": 0.67}, "shares_at_the_fermi_level_percent": {"U 5f": 45, "U 6d": 24, "Mn 3d": 19, "S 3p": 8, "the rest": 5}, "states_at_the_fermi_level_per_eV_per_atom_of_its_element": {"Mn 3d": 0.23, "U 6d": 0.3, "U 5f": 0.55, "S 3p": 0.032}}, "structure": {"cell": {"a": 4.016, "b": 14.501, "c": 10.635}, "sites": [["Rb", "4c", 0, 0.2629, 0.25], ["Mn", "4c", 0, 0.5404, 0.25], ["U", "4a", 0, 0, 0], ["S", "4c", 0, 0.9463, 0.25], ["S", "8f", 0, 0.3754, 0.5613]], "relaxed_in": "r²SCAN+rVV10", "starting_structure": "a calculated one from the Alexandria database"}, "ground_state": {"method": "r²SCAN+rVV10", "program": "our DFT code", "energy_above_hull_meV_per_atom": 14, "magnetic_order": "ferrimagnetic", "kind_of_order_is_decided_in_this_method": false}, "notes_on_the_results": {"notes": ["Part of U 6d lies far down, among the s bands, which pull its lower mark down to −13.7 eV, and can pull its centre too, which comes out at −5.37 eV, so neither is given as a value.", "Within 1.5 eV of the Fermi level the density of states, per eV and atom and averaged over about 0.1 eV, is highest (1.76) at the upper end of that range. Unaveraged, it is under 0.002, as in a gap or a very light band, from about −1.34 to −0.84 eV.", "The remaining notes are on the crystal's structure and ground state.", "The magnetic order is undecided, since the lowest states are too close to rank with confidence."]}, "run_times": {"this_property": ["Our DFT code, r²SCAN+rVV10 single point with density of states (12 atoms, 324 k-points, 2,023-point k-mesh for the density of states, spin-polarised): 3.5 min on 16 vCPUs (Intel Xeon)."]}}